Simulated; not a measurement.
{"formula": "Na3AuS2", "space_group": "R-3c", "property": "electric field gradients and quadrupole couplings", "method": {"name": "r²SCAN", "program": "dft", "known_error": "These runs use's own PAW data, which differ from the ground state's."}, "notes": ["The gradients are for atoms at rest. Vzz is the tensor's principal value of largest size. A coupling is the size of eQVzz/h, for the isotope's tabulated quadrupole moment Q (Stone, IAEA, INDC(NDS)-0833, 2021).", "Spin–orbit coupling is left out, which can move the gradients at and beside Au. In our tests it moved some heavy elements' by next to nothing, and Bi's in Bi₂Se₃ by over half.", "The remaining notes are on the crystal's structure and ground state.", "The gap in r²SCAN is typically 20 to 30% too narrow, by our tests."], "structure": {"cell": {"a": 7.591, "c": 16.68}, "sites": [["Na", "18e", 0.2837, 0, 0.25], ["Au", "6b", 0, 0, 0], ["S", "12c", 0, 0, 0.1384]], "relaxed_in": "r²SCAN", "starting_structure": "a measured one from the Crystallography Open Database"}, "values": {"sites": {"Na": {"Vzz_1e21_V_per_m2": 0.56, "asymmetry": 0.23, "isotope": "23Na", "quadrupole_coupling_size_MHz": 1.41, "highest_NQR_line_MHz": 0.712}, "Au": {"Vzz_1e21_V_per_m2": -61.2, "asymmetry": 0.0, "Vzz_axis": "along c (towards a neighbouring S)", "isotope": "197Au", "quadrupole_coupling_size_MHz": 810, "highest_NQR_line_MHz": 405}, "S": {"Vzz_1e21_V_per_m2": 10.2, "asymmetry": 0.0, "isotope": "33S", "quadrupole_coupling_size_MHz": 17.1, "highest_NQR_line_MHz": 8.55}}}, "ground_state": {"method": "r²SCAN", "program": "dft", "energy_above_hull_meV_per_atom": 0, "magnetic_order": "none"}, "notes_on_the_results": {"notes": ["By Löwdin's projections in the DFT code, Au's d orbitals hold 9.69 electrons, and dxy + dx²−y² − (dxz + dyz)/2 − dz² is +0.27, with z along the axis of Vzz. These counts move charge from anions to cations, so they compare only between sites with like neighbours, and to about 0.03 electron. A positive imbalance makes Vzz more positive, but uneven p orbitals, which aren't counted, often outweigh it.", "The gradient at Au is less sure than the known error says. Those of linear gold(I) were 11 to 38% too small, and those of square-planar gold(III) up to 1.9 mm/s off, most of all where the measured one is near zero."]}, "run_times": {"this_property": ["r²SCAN single point with electric field gradients (12 atoms, 175 k-points): 20 s on 4 vCPUs (Intel Xeon).", "r²SCAN single point (12 atoms, 175 k-points): 14 s on 4 vCPUs (AMD EPYC).", "Together these used 2.3 vCPU-minutes."]}}